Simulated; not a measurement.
{"formula": "AgInTe2", "space_group": "I-42d", "property": "an insulator's gap by self-consistent GW, the same whatever the starting functional", "method": {"name": "QSGW, starting from the crystal as relaxed in r²SCAN+rVV10", "program": "VASP 6.6.1; our DFT code", "as_run": ["QSGW, by VASP on top of our DFT code's G₀W₀, on the structure that r²SCAN+rVV10 relaxed in our DFT code, without spin–orbit coupling or phonons. Starting from HSE06, the levels and orbitals are iterated in both G and the screening."], "by_quantity": ["band gap, least direct gap: QSGW"], "in_general": "Quasiparticle self-consistent GW iterates the levels and orbitals until they reproduce themselves, so it doesn't depend on the starting functional. Its screening lacks the attraction between electrons and holes and is too weak, so its gaps were 0.55 eV wider than measured ones on average over 154 crystals (Großmann and colleagues, 2025). Spin–orbit coupling and phonons, which both narrow gaps, are left out. Our DFT code calculates the first step and VASP the further cycles. Our own scripts extrapolate the first step in plane waves and k-points, add the cycles' change, corrected for their coarse mesh, and interpolate onto denser bands."}, "notes": ["QSGW, by VASP on top of our DFT code's G₀W₀, on the structure that r²SCAN+rVV10 relaxed in our DFT code, without spin–orbit coupling or phonons. Starting from HSE06, the levels and orbitals are iterated in both G and the screening.", "Spin–orbit coupling on In and Te can narrow the gap by tenths of an eV or more where their p or d states form a band edge, above all a degenerate one."], "structure": {"cell": {"a": 6.481, "c": 12.74}, "sites": [["Ag", "4a", 0, 0, 0], ["In", "4b", 0, 0, 0.5], ["Te", "8d", 0.2459, 0.25, 0.125]], "relaxed_in": "r²SCAN+rVV10", "starting_structure": "a measured one from the Crystallography Open Database"}, "values": {"band_gap_by_QSGW_in_eV": 1.34, "least_direct_gap_by_QSGW_in_eV": 1.34}, "notes_on_the_results": {"notes": ["Band gap by QSGW: 1.34 eV, direct, at Γ.", "Between the two edge states HSE06 gives a gap of 0.99 eV, one step of GW from it gives 1.21 and QSGW gives 1.34."], "on_the_method": {"caveats": ["The numerical error is about ±0.15 eV, its largest part from the cycles' basis."], "uncertainty_of_the_calculation": {"band gap": "0.15 eV"}}}, "run_times": {"this_calculation": ["Our DFT code, G₀W₀@HSE06 quasiparticle energies with their ground state (8 atoms, 3×3×3 k-mesh, 672 bands, 100 eV screening cutoff): 4.9 min on 16 vCPUs (AMD EPYC).", "Our DFT code, G₀W₀@HSE06 quasiparticle energies with their ground state (8 atoms, 75 k-points, 672 bands, 100 eV screening cutoff): 15 min on 60 vCPUs (Intel Xeon).", "Our DFT code, G₀W₀@r²SCAN quasiparticle energies with their ground state, 3 runs (8 atoms, 4 k-points): from 48 s (672 bands, 100 eV screening cutoff) to 4.8 min (1,360 bands, 165 eV screening cutoff) on 4 vCPUs (AMD EPYC), summing to 7.2 min.", "Our DFT code, G₀W₀@r²SCAN quasiparticle energies with their ground state (8 atoms, 4 k-points, 2,619 bands, 260 eV screening cutoff): 7.0 min on 16 vCPUs (AMD EPYC).", "Our DFT code, r²SCAN+rVV10 single point with band energies (8 atoms, 5×5×5 k-mesh, bands at 15 k-points): 23 s on 4 vCPUs (AMD EPYC)."]}}